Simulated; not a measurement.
{"formula": "Li3Au", "space_group": "Fm-3m", "property": "plasma frequency and Fermi velocity", "method": {"name": "r²SCAN", "program": "The DFT code and BoltzTraP2 26.3.1", "known_error": "In our tests on 28 metals, its plasma frequencies missed the measured ones by 13% in the median and were mostly too high, most of all in the magnets Fe and FeSn, at 1.7 and 2.6 times the measured."}, "notes": ["BoltzTraP2 interpolated the bands from 120 irreducible k-points. The sums over the Fermi surface are at 300 K, without spin–orbit coupling. The plasma frequency is Drude's, unscreened. All electrons are taken to have one mean free path λ, which isn't calculated. Correlations that make electrons heavier are left out."], "values": {"plasma_frequency_eV": 6.09, "rms_fermi_velocity_1e5_m_per_s": 8.61, "resistivity_times_mean_free_path_1e-16_ohm_m2": 12.5}, "structure": {"cell": {"a": 6.257}, "sites": [["Li", "4a", 0, 0, 0], ["Li", "8c", 0.25, 0.25, 0.25], ["Au", "4b", 0.5, 0.5, 0.5]], "relaxed_in": "r²SCAN", "starting_structure": "a measured one from the Crystallography Open Database"}, "ground_state": {"method": "r²SCAN", "program": "dft", "energy_above_hull_meV_per_atom": 0, "magnetic_order": "none"}, "run_times": {"this_property": ["r²SCAN single point with band energies, 3 runs (4 atoms, 9×9×9 k-mesh): from 3 s (bands at 56 k-points) to 6 s (bands at 320 k-points) on 4 vCPUs (AMD EPYC), summing to 13 s.", "BoltzTraP2, band interpolation and Boltzmann transport, 2 runs (4 atoms, 3 bands): 7 s (56 irreducible k-points) and 8 s (120 irreducible k-points) on 4 vCPUs (AMD EPYC).", "Together these used 1.9 vCPU-minutes."]}}